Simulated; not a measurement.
{"formula": "MgMo3S4", "space_group": "P-1", "property": "elastic stiffness", "method": {"name": "r²SCAN, from the stresses under strains of about 1% with the atoms relaxed, at 0 K", "program": "dft", "known_error": "In our tests of r²SCAN on semiconductors and insulators without moments, the bulk modulus was typically 6% from the measured one (167 crystals), and the shear modulus 4%, mostly too high (57)."}, "notes": ["The constants are the independent ones, in Voigt's notation, with x along a and y in the plane of a and b.", "The first three moduli are a polycrystal's, as Hill's means of Reuss's and Voigt's bounds, and they give the sound speeds and the Debye temperature. The hydrostatic bulk modulus is a single crystal's, in the limit of zero pressure. The minimum conductivity is Cahill's estimate of what vibrations alone would carry in the same solid fully disordered, at high temperature, and isn't the crystal's.", "An elastically stable crystal can still have unstable vibrations.", "The remaining notes are on the crystal's structure and ground state.", "The gap in r²SCAN is typically 20 to 30% too narrow, by our tests."], "structure": {"cell": {"a": 6.571, "b": 6.627, "c": 6.691, "alpha": 100.07, "beta": 90.94, "gamma": 98.09}, "sites": [["Mg", "2i", 0.0167, 0.209, 0.3973], ["Mo", "2i", 0.2306, 0.4043, 0.0438], ["Mo", "2i", 0.4164, 0.5313, 0.7359], ["Mo", "2i", 0.4589, 0.7718, 0.1039], ["S", "2i", 0.1441, 0.7061, 0.902], ["S", "2i", 0.2028, 0.1731, 0.7101], ["S", "2i", 0.2688, 0.6232, 0.3872], ["S", "2i", 0.364, 0.1384, 0.2106]], "relaxed_in": "r²SCAN", "starting_structure": "a calculated one from the Alexandria database"}, "values": {"bulk_modulus_GPa": 93.0, "shear_modulus_GPa": 50.1, "young_modulus_GPa": 127, "poisson_ratio": 0.27, "elastically_stable": true, "elastic_constants_GPa": {"C11": 212, "C12": 40.9, "C13": 59.2, "C22": 159, "C23": 47.0, "C33": 185, "C44": 38.5, "C55": 58.9, "C66": 35.8, "C14": -3.0, "C15": 11.1, "C16": 6.3, "C24": 11.3, "C25": 0.3, "C26": -9.9, "C34": -15.0, "C35": 15.5, "C36": -0.3, "C45": -2.3, "C46": 5.4, "C56": -1.8}, "density_g_per_cm3": 5.15, "hydrostatic_bulk_modulus_GPa": 91.5, "bulk_modulus_bounds_GPa": [91.5, 94.5], "shear_modulus_bounds_GPa": [46.2, 53.9], "universal_anisotropy_index": 0.87, "bulk_over_shear_modulus": 1.86, "young_moduli_along_x_y_z_GPa": [186, 133, 150], "linear_compressibilities_along_x_y_z_per_TPa": [2.93, 4.56, 3.43], "longitudinal_sound_speed_km_per_s": 5.57, "transverse_sound_speed_km_per_s": 3.12, "mean_sound_speed_km_per_s": 3.47, "debye_temperature_K": 396, "minimum_lattice_thermal_conductivity_W_per_m_K": 0.97}, "ground_state": {"method": "r²SCAN", "program": "dft", "energy_above_hull_meV_per_atom": 0, "magnetic_order": "none"}, "run_times": {"this_property": ["r²SCAN relaxation in a fixed cell for the elastic constants, 13 runs (16 atoms, 80 k-points): from 17 s to 29 s (both of those: 5 steps) on 16 vCPUs (AMD EPYC), summing to 5.1 min."]}}